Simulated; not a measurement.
{"series": "Permittivity and gap: rock-salt MO with 4 Mg for M in 16 formula units, with its cations in a quasi-random order, stress-free", "what_changes": "M", "about": "These values are gathered from the members' own records, and the series may have further members that aren't given here. A pair of members is compared in the methods that have both. The methods disagree on it if two put it in opposite orders, each by more than any stated margin, and it's otherwise too close to tell if one is within that margin. Signs are counted likewise. A percentage is null where the mean size is within the margin. Agreement between methods doesn't show that they're right.", "quantities": [{"quantity": "1000 over the mean static permittivity", "methods_and_checks": ["DFT in VASP at 0 K, in small ordered cells, from structures that the learned potential PET-MAD proposed. Each functional has its own relaxations. Of the checks against measurements that bear on such cells, r²SCAN+rVV10 passed 2 and missed 1, as the members' records say. It missed the check of changes with doping and alloying. A doped cell is one arrangement in one shape of cell, either of which can decide the sign of a change."], "members": [{"member": "Ba", "note": "By formal charges, its ions' shifts give a polarisation in µC/cm² of 30.5 in r²SCAN+rVV10, 25.3 in PBEsol and 28.7 in the LDA. Its own record lists a doubt.", "r²SCAN+rVV10": 52.6, "PBEsol": 58.6, "LDA": 50.7}, {"member": "Ca", "note": "By formal charges, its ions' shifts give a polarisation in µC/cm² of 3.1 in r²SCAN+rVV10, 2.2 in PBEsol and 1.8 in the LDA. Its own record lists a doubt.", "r²SCAN+rVV10": 57.1, "PBEsol": 47.7, "LDA": 46.4}, {"member": "Sr", "note": "As the cell repeats, its added Mg atoms form endless rows of sites under 4 Å apart. By formal charges, its ions' shifts give a polarisation in µC/cm² of 14 in r²SCAN+rVV10, 13.8 in PBEsol and 13.5 in the LDA.", "r²SCAN+rVV10": 51.5, "PBEsol": 41.6, "LDA": 43.8}], "agreement": {"margin": 0.6, "all methods": {"on_each_member's_sign": {"agree": 3, "disagree": 0}, "on_each_pair's_order": {"agree": 2, "disagree": 1}}, "PBEsol against r²SCAN+rVV10": {"on_each_member's_sign": {"agree": 3, "disagree": 0}, "on_each_pair's_order": {"agree": 2, "disagree": 1}, "mean_difference": -4.43, "mean_absolute_difference_as_percent_of_the_mean_size": 15.7, "mean_absolute_difference_in_changes_between_members_as_percent_of_their_mean_size": 283.9}, "LDA against r²SCAN+rVV10": {"on_each_member's_sign": {"agree": 3, "disagree": 0}, "on_each_pair's_order": {"agree": 2, "disagree": 1}, "mean_difference": -6.77, "mean_absolute_difference_as_percent_of_the_mean_size": 12.6, "mean_absolute_difference_in_changes_between_members_as_percent_of_their_mean_size": 157.1}}}, {"quantity": "the permittivity between fields of ±1 MV/cm along the most polarisable axis", "methods_and_checks": ["DFT in VASP at 0 K, in small ordered cells, from structures that the learned potential PET-MAD proposed. Each functional has its own relaxations. For such cells it has no check against measurements. A doped cell is one arrangement in one shape of cell, either of which can decide the sign of a change."], "members": [{"member": "Ba", "note": "Its own record lists a doubt.", "r²SCAN+rVV10": 21.2, "PBEsol": 19.6, "LDA": 20.8}, {"member": "Ca", "note": "The field switches it in PBEsol and the LDA. Its own record lists a doubt.", "r²SCAN+rVV10": 20.8, "PBEsol": 48.6, "LDA": 44.8}, {"member": "Sr", "note": "As the cell repeats, its added Mg atoms form endless rows of sites under 4 Å apart.", "r²SCAN+rVV10": 23.9, "PBEsol": 32.0, "LDA": 28.0}], "agreement": {"margin": 0.7, "all methods": {"on_each_member's_sign": {"agree": 3, "disagree": 0}, "on_each_pair's_order": {"agree": 1, "disagree": 1, "too_close_to_tell": 1}}, "PBEsol against r²SCAN+rVV10": {"on_each_member's_sign": {"agree": 3, "disagree": 0}, "on_each_pair's_order": {"agree": 1, "disagree": 1, "too_close_to_tell": 1}, "mean_difference": 11.4, "mean_absolute_difference_as_percent_of_the_mean_size": 56.9, "mean_absolute_difference_in_changes_between_members_as_percent_of_their_mean_size": 948.4}, "LDA against r²SCAN+rVV10": {"on_each_member's_sign": {"agree": 3, "disagree": 0}, "on_each_pair's_order": {"agree": 1, "disagree": 1, "too_close_to_tell": 1}, "mean_difference": 9.23, "mean_absolute_difference_as_percent_of_the_mean_size": 43.2, "mean_absolute_difference_in_changes_between_members_as_percent_of_their_mean_size": 787.1}}}, {"quantity": "the gap, in eV", "methods_and_checks": ["DFT in VASP at 0 K, in small ordered cells, from structures that the learned potential PET-MAD proposed. Each functional has its own relaxations, but for the hybrids and any G₀W₀, which are on the r²SCAN+rVV10 structures. Of the checks against measurements that bear on such cells, HSE06 passed 1 and missed none, as the members' records say. A doped cell is one arrangement in one shape of cell, either of which can decide the sign of a change."], "members": [{"member": "Ba", "note": "Its own record lists a doubt.", "r²SCAN+rVV10": 2.98, "PBEsol": 2.64, "LDA": 2.66, "HSE06": 4.03, "dielectric-dependent hybrid": 4.72}, {"member": "Ca", "note": "Its own record lists a doubt.", "r²SCAN+rVV10": 4.53, "PBEsol": 3.91, "LDA": 3.81, "HSE06": 5.73, "dielectric-dependent hybrid": 6.62}, {"member": "Sr", "note": "As the cell repeats, its added Mg atoms form endless rows of sites under 4 Å apart.", "r²SCAN+rVV10": 3.89, "PBEsol": 3.24, "LDA": 3.4, "HSE06": 4.83, "dielectric-dependent hybrid": 5.65}], "agreement": {"margin": 0.02, "all methods": {"on_each_member's_sign": {"agree": 3, "disagree": 0}, "on_each_pair's_order": {"agree": 3, "disagree": 0}}, "PBEsol against r²SCAN+rVV10": {"on_each_member's_sign": {"agree": 3, "disagree": 0}, "on_each_pair's_order": {"agree": 3, "disagree": 0}, "mean_difference": -0.537, "mean_absolute_difference_as_percent_of_the_mean_size": 14.1, "mean_absolute_difference_in_changes_between_members_as_percent_of_their_mean_size": 20.0}, "LDA against r²SCAN+rVV10": {"on_each_member's_sign": {"agree": 3, "disagree": 0}, "on_each_pair's_order": {"agree": 3, "disagree": 0}, "mean_difference": -0.51, "mean_absolute_difference_as_percent_of_the_mean_size": 13.4, "mean_absolute_difference_in_changes_between_members_as_percent_of_their_mean_size": 25.8}, "HSE06 against r²SCAN+rVV10": {"on_each_member's_sign": {"agree": 3, "disagree": 0}, "on_each_pair's_order": {"agree": 3, "disagree": 0}, "mean_difference": 1.06, "mean_absolute_difference_as_percent_of_the_mean_size": 28.0, "mean_absolute_difference_in_changes_between_members_as_percent_of_their_mean_size": 16.8}, "dielectric-dependent hybrid against r²SCAN+rVV10": {"on_each_member's_sign": {"agree": 3, "disagree": 0}, "on_each_pair's_order": {"agree": 3, "disagree": 0}, "mean_difference": 1.86, "mean_absolute_difference_as_percent_of_the_mean_size": 49.0, "mean_absolute_difference_in_changes_between_members_as_percent_of_their_mean_size": 22.6}}}]}